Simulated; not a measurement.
{"formula": "Ba4LaNb3O12", "space_group": "Fmm2", "property": "Bader charges", "method": {"name": "r²SCAN, with Bader's analysis of the density", "program": "our DFT code", "known_error": "In our tests on over 100 crystals, our DFT code's and VASP's mean charges of an element differed by 0.01 e in the median, and by about 0.3 e at most, in perchlorates, where our DFT code's match a calculation with all the electrons."}, "notes": ["Sites are numbered by element in the order of the structure's list, and are given only where an element's atoms differ by 0.05 e or more.", "A Bader charge is not an oxidation state: in a salt it's usually smaller, and in an alloy it also counts how the atoms share the space.", "Our own script averages the atoms' charges, and gives any maximum of the density on a bond between two like atoms of a non-metal or metalloid to those atoms.", "Electrons between the atoms, as in an electride, count as an atom's unless the density has a maximum there.", "The remaining notes are on the crystal's structure and ground state.", "Without a U, r²SCAN can turn an insulating oxide or halide with moments into a metal.", "r²SCAN can give a metal moments that are too large, or that the real one lacks, and can choose the wrong order."], "values": {"mean_charges_e": {"Ba": 1.58, "La": 2.03, "Nb": 2.6, "O": -1.35}, "charges_of_unlike_sites_e": {"Nb1": 2.48, "Nb2": 2.66}, "mean_basin_volumes_Å3": {"Ba": 23.1, "La": 16.6, "Nb": 9.9, "O": 13.8}}, "structure": {"cell": {"a": 8.377, "b": 12.034, "c": 12.065}, "sites": [["Ba", "8b", 0.25, 0.25, 0], ["Ba", "8d", 0.2487, 0, 0.2449], ["La", "4a", 0, 0, 0.9978], ["Nb", "4a", 0, 0, 0.4933], ["Nb", "8c", 0, 0.2491, 0.7479], ["O", "8b", 0.25, 0.25, 0.2505], ["O", "8c", 0, 0.1231, 0.3747], ["O", "8c", 0, 0.1305, 0.1394], ["O", "8c", 0, 0.133, 0.6298], ["O", "8c", 0, 0.1407, 0.8694], ["O", "8d", 0.227, 0, 0.5166]], "relaxed_in": "r²SCAN", "starting_structure": "a calculated one from the Alexandria database"}, "ground_state": {"method": "r²SCAN", "program": "our DFT code", "energy_above_hull_meV_per_atom": 71, "magnetic_order": "antiferromagnetic"}, "notes_on_the_results": {"notes": ["The remaining notes are on the crystal's structure and ground state.", "The crystal's relaxation began in space group Im-3m with 20 atoms in the primitive cell, and didn't keep that symmetry.", "The ground state's Fermi level lies about 0.5 eV above a gap of about 3.0 eV, with 4 electrons between them for every 40 atoms."]}, "run_times": {"this_property": ["Our DFT code, r²SCAN single point with Bader charges (40 atoms, 256 k-points, spin-polarised): 4.8 min on 16 vCPUs (AMD EPYC)."]}}